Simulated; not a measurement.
{"conductor": "IrAl (CsCl type)", "space_group": "Pm-3m (221)", "shape": "a free-standing (100) film with both faces ending in Al", "atoms_in_the_bare_cut's_repeat": "Al2Ir", "nominal_thickness_nm_at_r²SCAN's_lattice": 0.45, "series": ["The (100) films of IrAl (CsCl type) with both faces ending in Al"], "about": "The ballistic conductance counts the channels that are open along the current, with the atoms at rest. It's the most that this perfect periodic structure could pass, with ideal contacts, and isn't a resistivity: a real line conducts far less once it's longer than a mean free path, and roughness can scatter its surface's states most.", "method": "Plane-wave PAW DFT in VASP, in r²SCAN, PBEsol, RPBE and PBEsol+SOC, at 450 eV, with the datasets Al and Ir, about 15 Å of vacuum and no dipole correction. The structure is r²SCAN's, and in PBEsol and RPBE it's scaled evenly to that method's own bulk volume, without being relaxed again. PBEsol+SOC adds spin–orbit coupling to PBEsol's converged potential, without further self-consistency. The self-consistent run, which gives the work function, has a Gaussian smearing of 0.06 eV, and k-points that span 60 Å or more. In its fixed potential we took the bands and their slopes at 288 k-points in r²SCAN, on a mesh that is 2 times as fine near the Fermi level. Our own script then continued each level linearly across its cell of that mesh, found the chemical potential at 300 K, and averaged the number of open channels over the electrons' energies. The bulk's values are calculated likewise, along the same direction. The nominal thickness is that of a layer that holds the conductor's atoms at the bulk's mean volume for an atom. The excess energy is at 0 K, over as much of the bulk crystal as its atoms make, with the rest as Al metal. That is a lower bound, as the conductor may form a richer compound before it can stand beside that element. 1 fΩ m² is 10⁻¹⁵ Ω m², and one quantum is 77.5 µS.", "structure_found_by": "It's a flat cut through the crystal. It keeps r²SCAN's bulk lattice along its plane, in the shortest repeat. PBEsol relaxed all its atoms, both as cut and from a shaken start with no symmetry. The shaken one ended no lower, to within 4 meV, so r²SCAN then relaxed the other. Longer repeats and other packings weren't searched, so it needn't be the lowest form, and a real film might reconstruct or break up. r²SCAN's relaxation has 0.1 eV of smearing, and k-points that span 40 Å or more. With those it also tried a start with parallel moments. No moment of 0.1 μB stayed that lowers the cell by 3 meV, so the final runs start with no spin.", "tests": "Our sums gave free electrons' exact conductance within 1% in one, two and three dimensions, but they can miscount at a node or a small gap, usually upwards, unless the mesh there is very fine. Several metals' bulk conductances are within about 1% of those that a second code, our DFT code, gave by another method, and CoSi's and CuAl2's within 3%. A finer mesh moved most tested bulks' by at most about 1%. In seven films, of Cu, Ru, Mo, NiAl, MoP, CoSi and NbAs, a cutoff of 600 eV, 5 Å more vacuum, denser k-points or a finer mesh for the bands moved r²SCAN's conductance by at most 1.1%, its excess energy by 0.4% and its work function by 0.03 eV (0.7%). ", "lab_check": "The conductance hasn't been checked against measurements. The work functions missed our check, on 24 clean faces of ten elements, in films of 1.5 nm or more, against Derry, Kern and Worth's recommended values (as arXiv:1902.07811 quotes them). On average r²SCAN's were 0.28 eV (5.9%) off, PBEsol's 0.20 eV (4.2%) and RPBE's 0.41 eV (8.7%), mostly too low, where our mark was 5%. Their changes between faces were 38 to 43% off, against a mark of 35%, though about 89% had the right sign.", "results": {"r²SCAN": {"ballistic_conductance_along": {"[010]": {"in_quanta_of_2e2_over_h_per_nm_of_width": 6.01, "per_area_of_the_cross_section_per_fOhm_m2": 1.04, "the_bulk's_per_fOhm_m2": 0.322, "over_the_bulk's": 3.21, "quanta_with_the_chemical_potential_shifted_by_eV": {"-0.2": 4.64, "-0.1": 5.07, "+0.1": 6.42, "+0.2": 6.74}, "conductivity_over_the_bulk's_if_all_states_had_one_lifetime": 2.13}, "[011]": {"in_quanta_of_2e2_over_h_per_nm_of_width": 5.34, "per_area_of_the_cross_section_per_fOhm_m2": 0.921, "the_bulk's_per_fOhm_m2": 0.306, "over_the_bulk's": 3.01, "quanta_with_the_chemical_potential_shifted_by_eV": {"-0.2": 4.0, "-0.1": 4.43, "+0.1": 5.72, "+0.2": 6.04}, "conductivity_over_the_bulk's_if_all_states_had_one_lifetime": 2.13}}, "density_of_states_at_the_chemical_potential_per_eV_and_atom_of_the_conductor": 0.625, "the_bulk's_density_of_states": 0.181, "work_function_eV": 4.41, "excess_energy_eV_per_atom": 0.588, "excess_energy_per_nominal_surface_J_m2": 1.58}, "PBEsol": {"lengths_scaled_by": 0.9989, "ballistic_conductance_along": {"[010]": {"in_quanta_of_2e2_over_h_per_nm_of_width": 6.06, "per_area_of_the_cross_section_per_fOhm_m2": 1.05, "the_bulk's_per_fOhm_m2": 0.343, "over_the_bulk's": 3.05, "quanta_with_the_chemical_potential_shifted_by_eV": {"-0.2": 4.67, "-0.1": 5.07, "+0.1": 6.46, "+0.2": 6.7}, "conductivity_over_the_bulk's_if_all_states_had_one_lifetime": 1.96}, "[011]": {"in_quanta_of_2e2_over_h_per_nm_of_width": 5.52, "per_area_of_the_cross_section_per_fOhm_m2": 0.954, "the_bulk's_per_fOhm_m2": 0.321, "over_the_bulk's": 2.97, "quanta_with_the_chemical_potential_shifted_by_eV": {"-0.2": 4.12, "-0.1": 4.53, "+0.1": 5.86, "+0.2": 6.14}, "conductivity_over_the_bulk's_if_all_states_had_one_lifetime": 1.96}}, "density_of_states_at_the_chemical_potential_per_eV_and_atom_of_the_conductor": 0.664, "the_bulk's_density_of_states": 0.194, "work_function_eV": 4.39, "excess_energy_eV_per_atom": 0.591, "excess_energy_per_nominal_surface_J_m2": 1.59}, "RPBE": {"lengths_scaled_by": 1.0122, "ballistic_conductance_along": {"[010]": {"in_quanta_of_2e2_over_h_per_nm_of_width": 6.16, "per_area_of_the_cross_section_per_fOhm_m2": 1.05, "the_bulk's_per_fOhm_m2": 0.345, "over_the_bulk's": 3.04, "quanta_with_the_chemical_potential_shifted_by_eV": {"-0.2": 4.65, "-0.1": 5.21, "+0.1": 6.74, "+0.2": 7.0}, "conductivity_over_the_bulk's_if_all_states_had_one_lifetime": 1.97}, "[011]": {"in_quanta_of_2e2_over_h_per_nm_of_width": 5.69, "per_area_of_the_cross_section_per_fOhm_m2": 0.97, "the_bulk's_per_fOhm_m2": 0.321, "over_the_bulk's": 3.02, "quanta_with_the_chemical_potential_shifted_by_eV": {"-0.2": 4.13, "-0.1": 4.71, "+0.1": 6.17, "+0.2": 6.44}, "conductivity_over_the_bulk's_if_all_states_had_one_lifetime": 1.97}}, "density_of_states_at_the_chemical_potential_per_eV_and_atom_of_the_conductor": 0.687, "the_bulk's_density_of_states": 0.21, "work_function_eV": 4.3, "excess_energy_eV_per_atom": 0.513, "excess_energy_per_nominal_surface_J_m2": 1.34}, "PBEsol+SOC": {"lengths_scaled_by": 0.9989, "ballistic_conductance_along": {"[010]": {"in_quanta_of_2e2_over_h_per_nm_of_width": 5.51, "per_area_of_the_cross_section_per_fOhm_m2": 0.951, "the_bulk's_per_fOhm_m2": 0.326, "over_the_bulk's": 2.92, "quanta_with_the_chemical_potential_shifted_by_eV": {"-0.2": 4.66, "-0.1": 5.28, "+0.1": 6.1, "+0.2": 5.88}, "conductivity_over_the_bulk's_if_all_states_had_one_lifetime": 1.79}, "[011]": {"in_quanta_of_2e2_over_h_per_nm_of_width": 4.67, "per_area_of_the_cross_section_per_fOhm_m2": 0.806, "the_bulk's_per_fOhm_m2": 0.307, "over_the_bulk's": 2.63, "quanta_with_the_chemical_potential_shifted_by_eV": {"-0.2": 4.06, "-0.1": 4.62, "+0.1": 5.18, "+0.2": 5.09}, "conductivity_over_the_bulk's_if_all_states_had_one_lifetime": 1.79}}, "density_of_states_at_the_chemical_potential_per_eV_and_atom_of_the_conductor": 0.685, "the_bulk's_density_of_states": 0.198}}, "agreement_on_the_conductance_per_area": {"[010]": {"range_across_methods_as_percent_of_their_mean": 10, "it_is": "above the bulk's in every method"}, "[011]": {"range_across_methods_as_percent_of_their_mean": 18, "it_is": "above the bulk's in every method"}}, "inside_the_film": {"about": "In r²SCAN. The shares of the conductance along [010] weigh each state by its projections on the atoms' spheres, which favour d orbitals.", "layers": 3, "spacings_of_the_top_layers_in_the_bulk_and_here_A": [[1.497, 1.52], [1.497, 1.52]], "percent_of_the_conductance_by_layer_from_the_top": [["Al", 18.7], ["Ir", 62.6], ["Al", 18.7]]}, "structure_in_r²SCAN": {"repeat_A": [[2.994, 0.0, 0.0], [0.0, 2.994, 0.0]], "currents'_directions": {"[010]": [1.0, 0.0, 0.0], "[011]": [0.707, 0.707, 0.0]}, "atoms_A": [["Al", 1.497, 1.497, 7.48], ["Ir", 2.994, 2.994, 9.0], ["Al", 1.497, 1.497, 10.52]]}, "run_times": ["r²SCAN relaxation of a bulk crystal, in VASP, 4 runs (1 to 2 atoms): 12 to 30 s each on 16 vCPUs (AMD EPYC, Intel Xeon).", "r²SCAN bands of a bulk crystal, in VASP (2 atoms): 259 s on 16 vCPUs (AMD EPYC).", "PBEsol relaxation of a bulk crystal, in VASP, 4 runs (1 to 2 atoms): 6 to 9 s each on 16 vCPUs (AMD EPYC, Intel Xeon).", "PBEsol bands of a bulk crystal, in VASP (2 atoms): 107 s on 16 vCPUs (AMD EPYC).", "RPBE relaxation of a bulk crystal, in VASP, 4 runs (1 to 2 atoms): 5 to 11 s each on 16 vCPUs (AMD EPYC, Intel Xeon).", "RPBE bands of a bulk crystal, in VASP (2 atoms): 81 s on 16 vCPUs (AMD EPYC).", "PBEsol bands with spin–orbit coupling of a bulk crystal, in VASP (2 atoms): 202 s on 16 vCPUs (Intel Xeon).", "PBEsol relaxation of a film, in VASP, 2 runs (3 atoms): 22 to 69 s each on 16 vCPUs (AMD EPYC, Intel Xeon).", "r²SCAN relaxation of a film, in VASP (3 atoms): 41 s on 16 vCPUs (Intel Xeon).", "r²SCAN single point of a film, in VASP (3 atoms): 330 s on 16 vCPUs (AMD EPYC).", "r²SCAN bands of a film, in VASP (3 atoms): 421 s on 16 vCPUs (AMD EPYC).", "r²SCAN single point of a bulk crystal, in VASP, 2 runs (1 to 2 atoms): 20 to 90 s each on 16 vCPUs (AMD EPYC).", "PBEsol bands of a film, in VASP (3 atoms): 106 s on 16 vCPUs (Intel Xeon).", "PBEsol single point of a bulk crystal, in VASP, 2 runs (1 to 2 atoms): 5 to 29 s each on 16 vCPUs (AMD EPYC).", "RPBE bands of a film, in VASP (3 atoms): 90 s on 16 vCPUs (AMD EPYC).", "RPBE single point of a bulk crystal, in VASP, 2 runs (1 to 2 atoms): 32 to 37 s each on 16 vCPUs (AMD EPYC).", "PBEsol bands with spin–orbit coupling of a film, in VASP (3 atoms): 580 s on 16 vCPUs (AMD EPYC)."]}